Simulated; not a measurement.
{"formula": "Cu3Zn(OH)6Cl2", "space_group": "P-3m1", "property": "relaxed structure and formation energy", "method": {"name": "r²SCAN+rVV10", "program": "dft", "known_error": "On layered crystals in our tests, it missed measured formation enthalpies by 0.08 eV per atom and volumes by 1.9% on average. Its competing phases and elements may have used any of our builds. Put on one zero, their energies agreed within 0.13 meV per atom in nine of ten, but about one magnetic run in fifty ended in another state."}, "notes": ["A learned potential took the relaxation's first steps, and DFT finished it. No distortion of lower symmetry was looked for, except any that an order of spins or orbitals brings, so the crystal may be unstable against one.", "The hull is built from a list of measured and predicted phases of these elements, in the same method. Most of those were relaxed by a learned potential and then loosely by DFT, which in a few left the potential's cell as it was.", "In our tests the cohesive energies of 22 transition metals missed by 0.4 eV per atom on average, and a compound carries its elements' errors in proportion.", "The formation energy leaves out zero-point energy, which matters with so much hydrogen.", "The relaxed crystal is itself among the listed phases, one from the Materials Project.", "Without a U, the gap in r²SCAN+rVV10 of a compound with moments on an open d shell can be several times too narrow.", "r²SCAN+rVV10 can choose the wrong magnetic order, or give one to a crystal that really has none."], "caution": "Some of these results are doubtful; see the notes after them.", "structure": {"cell": {"a": 6.235, "c": 5.693}, "sites": [["Cu", "3e", 0.5, 0, 0], ["Zn", "1a", 0, 0, 0], ["O", "6i", 0.1769, 0.8231, 0.1566], ["H", "6i", 0.1979, 0.8021, 0.3232], ["Cl", "2d", "1/3", "2/3", 0.6292]], "relaxed_in": "r²SCAN+rVV10", "before_relaxation": {"source": "a calculated one from the Open Quantum Materials Database", "space_group": "P-3m1", "cell": {"a": 6.28, "c": 5.609}, "sites": [["Cu", "3e", 0.5, 0, 0], ["Zn", "1a", 0, 0, 0], ["O", "6i", 0.1777, 0.8223, 0.1575], ["H", "6i", 0.1999, 0.8001, 0.3291], ["Cl", "2d", "1/3", "2/3", 0.6226]]}}, "values": {"formation_energy_eV_per_atom": -1.058, "energy_above_hull_meV_per_atom": 6, "cohesive_energy_eV_per_atom": 3.71, "band_gap_eV": 1.27, "gap_is_direct": false, "least_direct_gap_eV": 1.5, "density_g_per_cm3": 3.72, "volume_Å3_per_atom": 10.65, "magnetic_order": "ferromagnetic", "kind_of_order_is_decided_in_this_method": false, "net_moment_μB_per_formula_unit": 3.0, "dimensions_of_bonding": 2, "is_polar": false, "nearest_neighbours_Å": {"O–H": 0.98, "Cu–O": 1.96, "Zn–O": 2.11, "H–Cl": 2.27}, "neighbours": {"Cu": "4 O at 1.96 Å and 2 Cl at 2.77 Å [CuO₄Cl₂ octahedron, uneven bonds, angles 84 to 96°]", "Zn": "6 O at 2.11 Å", "O": "1 H at 0.98 Å, 2 Cu at 1.96 Å and 1 Zn at 2.11 Å", "H": "1 O at 0.98 Å, facing 1 Cl at 2.27 Å (O–H···Cl 153°)", "Cl": "3 H at 2.27 Å (bonded to other atoms) and 3 Cu at 2.77 Å"}, "shortest_distances_of_other_pairs_Å": {"Cu–Cu": 3.12, "Cu–Zn": 3.12}, "lowest_mixture_of_other_formulas": [{"formula": "Cu2(OH)3Cl", "space_group": "Pnma", "share_of_atoms": 0.5, "formation_energy_eV_per_atom": -0.949, "structure_is_from": "the Materials Project"}, {"formula": "CuZn(OH)3Cl", "space_group": "P2_1/m", "share_of_atoms": 0.5, "formation_energy_eV_per_atom": -1.16, "structure_is_from": "the Materials Project"}], "energy_above_that_mixture_meV_per_atom": -3}, "measured": ["Measured on ZnCu3H6Cl2O6 (R-3m): volume 10.49 Å³/atom (150 K, diffraction).", "Measured on ZnCu3H6Cl2O6 (R-3m): volume 10.54 Å³/atom (diffraction)."], "notes_on_the_results": {"notes": ["Through its 4 O and 2 Cl, Cu shares edges with 4 Cu and 2 Zn. Through its 6 O, Zn shares edges with 6 Cu.", "The strongest bonds, judged by their lengths, form layers, and the shortest contact between those is H–Cl at 2.27 Å. Between atoms other than H it is O–Cl at 3.18 Å.", "The formation energy is relative to fcc Cu, hcp Zn, O₂ molecules, H₂ molecules and Cl₂ molecules.", "The crystal lies 6 meV per atom above another structure of this formula, a measured one (COD 9013943) in space group R-3m. That structure has a formation energy of −1.064 eV per atom and 10.3 Å³ per atom, and is listed with 18 atoms in its primitive cell. On its own mesh of k-points, that structure's gap is 1.2 eV in r²SCAN+rVV10 (a full calculation may find another magnetic order, and a gap that differs by about 1 eV).", "The magnetic order is undecided, since the lowest states are too close to rank with confidence.", "The band gap runs from the top of the valence bands at Γ in the majority spin to the bottom of the conduction bands at M in the other. The least direct gap within one spin lies at a point near k = (0, 0.49, 0.09). Here k is in the reciprocal axes of the conventional cell."]}, "run_times": {"relaxation_and_ground_state": ["r²SCAN+rVV10 single point, 3 runs (18 atoms, 4×4×4 k-mesh): from 8 s (light settings) to 11 s (spin-polarised) on 4 vCPUs (AMD EPYC), summing to 29 s.", "r²SCAN+rVV10 single point, 7 runs (spin-polarised, light settings): from 7 s to 17 s (both of those: 36 atoms, 32 k-points) on 16 vCPUs, summing to 81 s.", "r²SCAN+rVV10 relaxation, 4 runs (spin-polarised): from 12 s (18 atoms, 288 k-points, 2 steps) to 18 s (36 atoms, 144 k-points, 2 steps) on 16 vCPUs (AMD EPYC), summing to 56 s.", "r²SCAN+rVV10 single point with band energies, 2 runs (18 atoms, 288 k-points, spin-polarised): 11 s (bands at 21 k-points) and 13 s (bands at 51 k-points) on 16 vCPUs (AMD EPYC).", "Together these used 45 vCPU-minutes."]}}